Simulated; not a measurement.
{"formula": "ZrNi4As2", "space_group": "P4_2/mnm", "property": "relaxed structure and formation energy", "method": {"name": "r²SCAN", "program": "dft", "known_error": "On magnetic metals in our tests, it missed measured formation enthalpies by 0.08 eV per atom and volumes by 2% on average. Its competing phases and elements may have used any of our builds. Put on one zero, their energies agreed within 0.13 meV per atom in nine of ten, but about one magnetic run in fifty ended in another state."}, "notes": ["A learned potential took the relaxation's first steps, and DFT finished it. No distortion of lower symmetry was looked for, except any that an order of spins or orbitals brings, so the crystal may be unstable against one.", "The hull is built from a list of measured and predicted phases of these elements, in the same method. Most of those were relaxed by a learned potential and then loosely by DFT, which in a few left the potential's cell as it was.", "In our tests the cohesive energies of 22 transition metals missed by 0.4 eV per atom on average, and a compound carries its elements' errors in proportion.", "The states at the Fermi level are averaged over about 0.1 eV.", "The formation energy is relative to ω-Zr (lower in r²SCAN than its usual form), ferromagnetic fcc Ni and black As (not its usual form).", "Our list of phases has no other structure of this formula, so none was compared."], "caution": "Some of these results are doubtful; see the notes after them.", "structure": {"cell": {"a": 7.037, "c": 3.719}, "sites": [["Zr", "2a", 0, 0, 0], ["Ni", "8i", 0.1559, 0.5895, 0], ["As", "4f", 0.2829, 0.2829, 0]], "relaxed_in": "r²SCAN", "before_relaxation": {"source": "a calculated one from the Materials Project", "space_group": "P4_2/mnm", "cell": {"a": 7.028, "c": 3.726}, "sites": [["Zr", "2a", 0, 0, 0], ["Ni", "8i", 0.155, 0.5904, 0], ["As", "4f", 0.283, 0.283, 0]]}}, "values": {"formation_energy_eV_per_atom": -0.571, "energy_above_hull_meV_per_atom": 0, "cohesive_energy_eV_per_atom": 4.86, "band_gap_eV": 0.0, "states_at_fermi_level_per_eV_per_atom": 0.74, "unenhanced_sommerfeld_coefficient_mJ_per_K2_per_mol_of_atoms": 1.74, "density_g_per_cm3": 8.58, "volume_Å3_per_atom": 13.15, "magnetic_order": "ferromagnetic", "kind_of_order_is_decided_in_this_method": false, "net_moment_μB_per_formula_unit": 0.57, "dimensions_of_bonding": 3, "is_polar": false, "nearest_neighbours_Å": {"Ni–As": 2.34, "Zr–As": 2.82}, "neighbours": {"Zr": "6 As (2 at 2.82 and 4 at 2.85 Å), 12 Ni (4 at 3.09 and 8 at 3.12 Å) and 2 Zr at 3.72 Å [ZrAs₆ octahedron, angles 81 to 99°]", "Ni": "3 As at 2.34 Å, 6 Ni (2 at 2.53 and 4 at 2.58 Å) and 3 Zr (1 at 3.09 and 2 at 3.12 Å)", "As": "6 Ni at 2.34 Å and 3 Zr (1 at 2.82 and 2 at 2.85 Å)"}, "lowest_mixture_of_other_formulas": [{"formula": "Zr3Ni7As4", "space_group": "C2/m", "share_of_atoms": 0.462, "formation_energy_eV_per_atom": -0.725, "structure_is_by_analogy": true}, {"formula": "Zr2Ni12As7", "space_group": "P-6", "share_of_atoms": 0.462, "formation_energy_eV_per_atom": -0.482, "structure_is_by_analogy": true}, {"formula": "Ni", "share_of_atoms": 0.077}], "energy_above_that_mixture_meV_per_atom": -14}, "notes_on_the_results": {"notes": ["Through its 6 As, Zr shares edges with 2 Zr and 12 Ni, and corners with 8 Zr (Zr–As–Zr 139°) and 12 Ni. Through its 3 As, Ni shares edges with 3 Zr and 1 Ni, and corners with 3 Zr and 13 Ni (Ni–As–Ni 67 to 147°).", "The relaxed crystal is itself among the listed phases, one from the Materials Project, and the Materials Project or the COD lists a sample in its space group.", "The magnetic order is undecided, since the lowest states are too close to rank with confidence. DFT often gives a metal weak moments that the real one lacks, so this one's may not be real."]}, "run_times": {"relaxation_and_ground_state": ["r²SCAN single point, 6 runs (14 atoms): from 17 s (320 k-points, light settings) to 65 s (450 k-points) on 4 vCPUs, summing to 3.0 min.", "r²SCAN single point, 6 runs (spin-polarised): from 15 s (14 atoms, 224 k-points, light settings) to 29 s (28 atoms, 160 k-points, light settings) on 16 vCPUs (AMD EPYC), summing to 1.9 min.", "r²SCAN relaxation (14 atoms, 216 k-points, 5 steps): 10 s on 16 vCPUs (AMD EPYC).", "r²SCAN single point with band energies (14 atoms, 450 k-points, bands at 138 k-points, spin-polarised): 27 s on 16 vCPUs (AMD EPYC).", "Together these used 53 vCPU-minutes."]}}